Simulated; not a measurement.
{"formula": "Mg4SnSe6", "space_group": "Cc", "property": "point defect", "of": {"defect": "Mg vacancy", "site": ["Mg", "4a", 0.152, 0.3814, 0.4848]}, "method": {"name": "HSE06 supercell at one k-point, with the atoms held where r²SCAN+rVV10 left them after a search in PBEsol, and corrected for its size", "program": "VASP 6.6.1, with our DFT code for the band gap and the permittivities, and pydefect 0.10.1 for the correction", "known_error": "This sort of defect wasn't checked systematically, but donors' levels deeper than 0.1 eV were 0.3 eV from measured ones on average, and anion vacancies' 0.5 eV; it binds localised holes less deeply than our study in r²SCAN, by up to 2 eV in the widest gaps."}, "notes": ["Charges from +4 to −2 were calculated, in a supercell of 66 atoms whose images lie 12.8 Å apart. There, at one mean-value k-point, away from Γ, VASP relaxed 45 defect structures with PBEsol, and then, with r²SCAN+rVV10, the best at each charge that the defect held. A relaxation stops, often at its first step in the second functional, once it is predicted to gain under 4 meV more in the first or 8 meV in the second, and that gain is counted. One that runs out of steps may have up to 50 meV left. The size correction (after Kumagai and Oba) uses a static permittivity of 9.3 to 11.1 by axis. Of three sites it is on the one that is lowest at a charge of −2, by 0.12 and 0.22 eV in PBEsol. Its other charges were started only there, and on another site its levels may differ. Of the four sites that Mg has, only three were calculated.", "The remaining notes are on the crystal's structure and ground state.", "The gap in r²SCAN+rVV10 is typically 20 to 30% too narrow, by our tests."], "caution": "Some of these results are doubtful; see the notes after them.", "structure": {"cell": {"a": 12.886, "b": 7.339, "c": 13.01, "beta": 108.16}, "sites": [["Mg", "4a", 0, 0.1007, 0], ["Mg", "4a", 0.1253, 0.1031, 0.7897], ["Mg", "4a", 0.152, 0.3814, 0.4848], ["Mg", "4a", 0.3499, 0.1494, 0.1223], ["Sn", "4a", 0.4153, 0.2772, 0.7435], ["Se", "4a", 0.0331, 0.2228, 0.5891], ["Se", "4a", 0.1172, 0.2661, 0.2883], ["Se", "4a", 0.1707, 0.266, 0.9825], ["Se", "4a", 0.3288, 0.0164, 0.8035], ["Se", "4a", 0.345, 0.2156, 0.5418], ["Se", "4a", 0.3928, 0.4018, 0.2919]], "relaxed_in": "r²SCAN+rVV10", "starting_structure": "a calculated one from the Alexandria database"}, "values": {"host_band_gap_eV": 2.68, "stable_charges": [3, 2, 0, -2], "further_charges_may_be_stable": true, "transition_levels": [{"charges": "+3/+2", "above_valence_band_eV": 0.06, "below_conduction_band_eV": 2.62}, {"charges": "+2/0", "above_valence_band_eV": 0.65, "below_conduction_band_eV": 2.03}, {"charges": "0/-2", "above_valence_band_eV": 1.15, "below_conduction_band_eV": 1.53}]}, "ground_state": {"method": "r²SCAN+rVV10", "program": "our DFT code", "energy_above_hull_meV_per_atom": 100, "magnetic_order": "none"}, "notes_on_the_results": {"notes": ["VASP then ran HSE06 on seven of the defect's structures and on the perfect cell, with the atoms held. Those are the states that were stable in r²SCAN or might become so, and the hybrid hasn't tested any other charge. The valence-band top is the perfect cell's highest level, moved by r²SCAN's step from its k-point to the true top, and the gap of 2.7 eV is HSE06's by our DFT code. These values leave out spin–orbit coupling, which narrows the ground state's gap by 0.07 eV.", "As the Fermi level rises through the gap, the defect's charge goes from +3 to +2, then 0, then −2. (+3/+2) lies 0.06 eV above the valence-band top and 2.62 eV below the conduction-band bottom. (+2/0) lies 0.65 eV above the valence-band top and 2.03 eV below the conduction-band bottom. It takes more than one electron at once, but there the charge +1 lies 0.02 eV higher, so near that a negative U isn't shown. (0/−2) lies 1.15 eV above the valence-band top and 1.53 eV below the conduction-band bottom. It takes more than one electron at once, but there the charge −1 lies 0.07 eV higher, so near that a negative U isn't shown.", "Counting from the valence-band top, the study from r²SCAN+rVV10's energies, in the same gap, has (+2/+1) at 0.63 eV; (+1/−1) unsettled at 0.78 eV; (−1/−2) at 1.44 eV. That study's energy at a charge of −1 isn't plain r²SCAN's, whose self-interaction tends to spread a carrier. The trapped hole's energy is taken from its orbital, as calculated in the same structure without that carrier.", "At a charge of −2, its 4 nearest Se (at first 2.60 to 2.66 Å away) move by up to 0.5 Å outwards. At a charge of 0, one Se atom nearby moves 1.9 Å towards the site, and then has 1 Se at 2.45 Å and 1 Sn at 2.60 Å. At a charge of +2, one Se atom nearby moves 3.0 Å, into the empty site, and then has 3 Se at 2.46 to 2.96 Å. At a charge of +3, with one unpaired electron and 77% of the atoms' spin on two Se, one Se atom nearby moves 3.0 Å, into the empty site, and then has 2 Se at 2.32 to 2.44 Å.", "With self-interaction taken out, the study in r²SCAN traps a hole 1.44 eV from the valence-band top, at a charge of −1. Methods can differ by half an eV or more on such a carrier, even on one structure.", "At a charge of +2 and 0 at least one starting structure didn't settle, or rearranged the whole cell, and is left out. At a charge of 0 or above, the vacancy's holes can bond the anions around it in many ways. So further starting structures brought those anions together, or moved one towards the empty site. The most promising new structures, if any, were also relaxed in r²SCAN+rVV10, and count where it finds them clearly lower. A still lower one isn't ruled out. That near the valence-band top, and at so high a charge, (+3/+2) may not lie in the gap at all, given the error of the correction for the cell's size.", "At a charge of +2 it has in effect become Se on Mg's site beside a vacancy of Se. No barrier to that change was calculated, so a plain vacancy may persist, with other levels. Only the nearest neighbours are listed, so longer bonds may be left out.", "The study in r²SCAN has these doubts, which the hybrid hasn't tested. With the Fermi level at the valence-band top, Sn on Mg's site and a distant vacancy of Sn together cost 2.4 eV less, so there this vacancy may turn into such a pair.", "In the study in r²SCAN, the last hole at a charge of +3 is bound hardly more deeply, if at all, than one that traps itself in the perfect crystal, which gains 0.31 eV with its self-interaction avoided. So it may belong or pass to the host, and that charge may not be stable. HSE06 often makes so wide a gap too narrow, by a few tenths of an eV or, in the widest, by over 2 eV, so levels may lie further from one edge or both than is given, and one just inside the true gap may be missed."]}, "run_times": {"this_property": ["Our DFT code, r²SCAN single point (22 atoms, 18 k-points): 14 s on 4 vCPUs (AMD EPYC).", "Our DFT code, r²SCAN single point (22 atoms, 64 k-points): 22 s on 16 vCPUs (Intel Xeon).", "Our DFT code, r²SCAN single point with band energies, 4 runs (22 atoms): from 17 s (32 k-points, bands at 4 k-points) to 44 s (18 k-points, bands at 61 k-points) on 16 vCPUs (Intel Xeon), summing to 1.9 min.", "Our DFT code, HSE06 single point with band energies (22 atoms, 18 k-points, bands at 1 k-point): 2.5 min on 32 vCPUs (Intel Xeon).", "Our DFT code, r²SCAN DFPT Γ-point phonons, permittivity and Born charges with their ground state (22 atoms, 30 k-points, further k-points of its own for the field's response): 5.4 min on 16 vCPUs (Intel Xeon).", "pydefect, finite-size charge corrections, 55 runs: 2 to 4 s each on 4 vCPUs, summing to 2.2 min.", "Its runs, timed or not, include those on the perfect crystal, and the semilocal search for the defect's structures."]}}